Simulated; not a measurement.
{"formula": "Sc2Cu2P3", "space_group": "C2/m", "property": "Bader charges", "method": {"name": "r²SCAN, with Bader's analysis of the density", "program": "our DFT code", "known_error": "In our tests on over 100 crystals, our DFT code's and VASP's mean charges of an element differed by 0.01 e in the median, and by about 0.3 e at most, in perchlorates, where our DFT code's match a calculation with all the electrons."}, "notes": ["Sites are numbered by element in the order of the structure's list, and are given only where an element's atoms differ by 0.05 e or more.", "A Bader charge is not an oxidation state: in a salt it's usually smaller, and in an alloy it also counts how the atoms share the space.", "Our own script averages the atoms' charges, and gives any maximum of the density on a bond between two like atoms of a non-metal or metalloid to those atoms.", "Electrons between the atoms, as in an electride, count as an atom's unless the density has a maximum there."], "values": {"mean_charges_e": {"Sc": 1.65, "Cu": 0.19, "P": -1.23}, "charges_of_unlike_sites_e": {"Cu1": 0.22, "Cu2": 0.16, "P1": -1.22, "P2": -1.32, "P3": -1.15}, "mean_basin_volumes_Å3": {"Sc": 10.6, "Cu": 12.5, "P": 21.7}}, "structure": {"cell": {"a": 13.825, "b": 3.791, "c": 10.386, "beta": 125.17}, "sites": [["Sc", "4i", 0.1092, 0, 0.4487], ["Sc", "4i", 0.2365, 0, 0.8395], ["Cu", "4i", 0.0843, 0, 0.1578], ["Cu", "4i", 0.4514, 0, 0.1844], ["P", "4i", 0.123, 0, 0.9725], ["P", "4i", 0.3366, 0, 0.6819], ["P", "4i", 0.4178, 0, 0.3775]], "relaxed_in": "r²SCAN", "starting_structure": "a calculated one from the Alexandria database"}, "ground_state": {"method": "r²SCAN", "program": "our DFT code", "energy_above_hull_meV_per_atom": 34, "magnetic_order": "none"}, "run_times": {"this_property": ["Our DFT code, r²SCAN single point with Bader charges (14 atoms, 432 k-points): 22 s on 16 vCPUs (AMD EPYC)."]}}